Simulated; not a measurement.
{"series": "Permittivity and gap: rock-salt MgO with 1 Be for Mg in 16 formula units, as a (111) film under biaxial strain", "what_changes": "the strain", "about": "These values are gathered from the members' own records, and the series may have further members that aren't given here. A pair of members is compared in the methods that have both. The methods disagree on it if two put it in opposite orders, each by more than any stated margin, and it's otherwise too close to tell if one is within that margin. Signs are counted likewise. A percentage is null where the mean size is within the margin. Agreement between methods doesn't show that they're right.", "quantities": [{"quantity": "1000 over the static permittivity normal to the film", "methods_and_checks": ["DFT in VASP at 0 K, in small ordered cells, from structures that the learned potential PET-MAD proposed. Each functional has its own relaxations. Of the checks against measurements that bear on such cells, r²SCAN+rVV10 passed 2 and missed 2, as the members' records say. It missed the check of changes with doping and alloying. A doped cell is one arrangement in one shape of cell, either of which can decide the sign of a change. Measured films of about Mg₁₃Be₃O₁₆ have a permittivity of 18 (Lee and others), nearly twice MgO's, which this method misses: r²SCAN+rVV10 gives about 9.6, against MgO's 9.5."], "members": [{"member": "−2%", "note": "By formal charges, its ions' shifts give a polarisation in µC/cm² of 10.5 in r²SCAN+rVV10, 10.1 in PBEsol and 9.5 in the LDA.", "r²SCAN+rVV10": 101.2, "PBEsol": 94.1, "LDA": 97.4}, {"member": "−1%", "note": "By formal charges, its ions' shifts give a polarisation in µC/cm² of 10.9 in r²SCAN+rVV10, 10.6 in PBEsol and 10.1 in the LDA.", "r²SCAN+rVV10": 99.5, "PBEsol": 92.5, "LDA": 96.3}, {"member": "0%", "note": "By formal charges, its ions' shifts give a polarisation in µC/cm² of 11.3 in r²SCAN+rVV10, 11 in PBEsol and 10.5 in the LDA.", "r²SCAN+rVV10": 103.4, "PBEsol": 96.9, "LDA": 102.3}, {"member": "+1%", "note": "By formal charges, its ions' shifts give a polarisation in µC/cm² of 12 in r²SCAN+rVV10, 11.8 in PBEsol and 11.3 in the LDA.", "r²SCAN+rVV10": 100.5, "PBEsol": 94.1, "LDA": 100.0}, {"member": "+2%", "note": "By formal charges, its ions' shifts give a polarisation in µC/cm² of 12.7 in r²SCAN+rVV10, 12.5 in PBEsol and 12.1 in the LDA.", "r²SCAN+rVV10": 96.8, "PBEsol": 90.5, "LDA": 96.8}], "agreement": {"margin": 0.8, "all methods": {"on_each_member's_sign": {"agree": 5, "disagree": 0}, "on_each_pair's_order": {"agree": 7, "disagree": 0, "too_close_to_tell": 3}}, "PBEsol against r²SCAN+rVV10": {"on_each_member's_sign": {"agree": 5, "disagree": 0}, "on_each_pair's_order": {"agree": 9, "disagree": 0, "too_close_to_tell": 1}, "mean_difference": -6.66, "mean_absolute_difference_as_percent_of_the_mean_size": 6.6, "mean_absolute_difference_in_changes_between_members_as_percent_of_their_mean_size": 14.8}, "LDA against r²SCAN+rVV10": {"on_each_member's_sign": {"agree": 5, "disagree": 0}, "on_each_pair's_order": {"agree": 7, "disagree": 0, "too_close_to_tell": 3}, "mean_difference": -1.72, "mean_absolute_difference_as_percent_of_the_mean_size": 1.7, "mean_absolute_difference_in_changes_between_members_as_percent_of_their_mean_size": 69.1}}}, {"quantity": "1000 over the mean static permittivity", "methods_and_checks": ["DFT in VASP at 0 K, in small ordered cells, from structures that the learned potential PET-MAD proposed. Each functional has its own relaxations. Of the checks against measurements that bear on such cells, r²SCAN+rVV10 passed 2 and missed 2, as the members' records say. It missed the check of changes with doping and alloying. A doped cell is one arrangement in one shape of cell, either of which can decide the sign of a change. Measured films of about Mg₁₃Be₃O₁₆ have a permittivity of 18 (Lee and others), nearly twice MgO's, which this method misses: r²SCAN+rVV10 gives about 9.6, against MgO's 9.5."], "members": [{"member": "−2%", "note": "By formal charges, its ions' shifts give a polarisation in µC/cm² of 10.5 in r²SCAN+rVV10, 10.1 in PBEsol and 9.5 in the LDA.", "r²SCAN+rVV10": 107.6, "PBEsol": 100.6, "LDA": 104.9}, {"member": "−1%", "note": "By formal charges, its ions' shifts give a polarisation in µC/cm² of 10.9 in r²SCAN+rVV10, 10.6 in PBEsol and 10.1 in the LDA.", "r²SCAN+rVV10": 104.5, "PBEsol": 97.8, "LDA": 102.5}, {"member": "0%", "note": "By formal charges, its ions' shifts give a polarisation in µC/cm² of 11.3 in r²SCAN+rVV10, 11 in PBEsol and 10.5 in the LDA.", "r²SCAN+rVV10": 102.0, "PBEsol": 95.4, "LDA": 100.4}, {"member": "+1%", "note": "By formal charges, its ions' shifts give a polarisation in µC/cm² of 12 in r²SCAN+rVV10, 11.8 in PBEsol and 11.3 in the LDA.", "r²SCAN+rVV10": 99.2, "PBEsol": 92.8, "LDA": 98.5}, {"member": "+2%", "note": "By formal charges, its ions' shifts give a polarisation in µC/cm² of 12.7 in r²SCAN+rVV10, 12.5 in PBEsol and 12.1 in the LDA.", "r²SCAN+rVV10": 95.5, "PBEsol": 89.2, "LDA": 95.4}], "agreement": {"margin": 0.8, "all methods": {"on_each_member's_sign": {"agree": 5, "disagree": 0}, "on_each_pair's_order": {"agree": 10, "disagree": 0}}, "PBEsol against r²SCAN+rVV10": {"on_each_member's_sign": {"agree": 5, "disagree": 0}, "on_each_pair's_order": {"agree": 10, "disagree": 0}, "mean_difference": -6.6, "mean_absolute_difference_as_percent_of_the_mean_size": 6.5, "mean_absolute_difference_in_changes_between_members_as_percent_of_their_mean_size": 5.8}, "LDA against r²SCAN+rVV10": {"on_each_member's_sign": {"agree": 5, "disagree": 0}, "on_each_pair's_order": {"agree": 10, "disagree": 0}, "mean_difference": -1.42, "mean_absolute_difference_as_percent_of_the_mean_size": 1.4, "mean_absolute_difference_in_changes_between_members_as_percent_of_their_mean_size": 22.0}}}, {"quantity": "the permittivity between fields of ±1 MV/cm normal to the film", "methods_and_checks": ["DFT in VASP at 0 K, in small ordered cells, from structures that the learned potential PET-MAD proposed. Each functional has its own relaxations. For such cells it has no check against measurements. A doped cell is one arrangement in one shape of cell, either of which can decide the sign of a change."], "members": [{"member": "−2%", "r²SCAN+rVV10": 9.89, "PBEsol": 10.6, "LDA": 10.3}, {"member": "−1%", "r²SCAN+rVV10": 10.1, "PBEsol": 10.8, "LDA": 10.4}, {"member": "0%", "r²SCAN+rVV10": 9.67, "PBEsol": 10.3, "LDA": 9.77}, {"member": "+1%", "r²SCAN+rVV10": 9.95, "PBEsol": 10.6, "LDA": 10.0}, {"member": "+2%", "r²SCAN+rVV10": 10.3, "PBEsol": 11.1, "LDA": 10.3}], "agreement": {"margin": 0.3, "all methods": {"on_each_member's_sign": {"agree": 5, "disagree": 0}, "on_each_pair's_order": {"agree": 2, "disagree": 0, "too_close_to_tell": 8}}, "PBEsol against r²SCAN+rVV10": {"on_each_member's_sign": {"agree": 5, "disagree": 0}, "on_each_pair's_order": {"agree": 4, "disagree": 0, "too_close_to_tell": 6}, "mean_difference": 0.698, "mean_absolute_difference_as_percent_of_the_mean_size": 7.0, "mean_absolute_difference_in_changes_between_members_as_percent_of_their_mean_size": null}, "LDA against r²SCAN+rVV10": {"on_each_member's_sign": {"agree": 5, "disagree": 0}, "on_each_pair's_order": {"agree": 2, "disagree": 0, "too_close_to_tell": 8}, "mean_difference": 0.172, "mean_absolute_difference_as_percent_of_the_mean_size": 1.7, "mean_absolute_difference_in_changes_between_members_as_percent_of_their_mean_size": null}}}, {"quantity": "the gap, in eV", "methods_and_checks": ["DFT in VASP at 0 K, in small ordered cells, from structures that the learned potential PET-MAD proposed. Each functional has its own relaxations, but for the hybrids and any G₀W₀, which are on the r²SCAN+rVV10 structures. Of the checks against measurements that bear on such cells, HSE06 passed 1 and missed none, as the members' records say. A doped cell is one arrangement in one shape of cell, either of which can decide the sign of a change."], "members": [{"member": "−2%", "r²SCAN+rVV10": 5.81, "PBEsol": 4.73, "LDA": 5.15, "HSE06": 6.75, "dielectric-dependent hybrid": 8.19}, {"member": "−1%", "r²SCAN+rVV10": 5.68, "PBEsol": 4.62, "LDA": 5.03, "HSE06": 6.61, "dielectric-dependent hybrid": 8.04}, {"member": "0%", "r²SCAN+rVV10": 5.59, "PBEsol": 4.53, "LDA": 4.93, "HSE06": 6.52, "dielectric-dependent hybrid": 7.93}, {"member": "+1%", "r²SCAN+rVV10": 5.37, "PBEsol": 4.32, "LDA": 4.71, "HSE06": 6.29, "dielectric-dependent hybrid": 7.68}, {"member": "+2%", "r²SCAN+rVV10": 5.15, "PBEsol": 4.12, "LDA": 4.49, "HSE06": 6.07, "dielectric-dependent hybrid": 7.44}], "agreement": {"margin": 0.02, "all methods": {"on_each_member's_sign": {"agree": 5, "disagree": 0}, "on_each_pair's_order": {"agree": 10, "disagree": 0}}, "PBEsol against r²SCAN+rVV10": {"on_each_member's_sign": {"agree": 5, "disagree": 0}, "on_each_pair's_order": {"agree": 10, "disagree": 0}, "mean_difference": -1.06, "mean_absolute_difference_as_percent_of_the_mean_size": 19.1, "mean_absolute_difference_in_changes_between_members_as_percent_of_their_mean_size": 6.7}, "LDA against r²SCAN+rVV10": {"on_each_member's_sign": {"agree": 5, "disagree": 0}, "on_each_pair's_order": {"agree": 10, "disagree": 0}, "mean_difference": -0.658, "mean_absolute_difference_as_percent_of_the_mean_size": 11.9, "mean_absolute_difference_in_changes_between_members_as_percent_of_their_mean_size": 1.2}, "HSE06 against r²SCAN+rVV10": {"on_each_member's_sign": {"agree": 5, "disagree": 0}, "on_each_pair's_order": {"agree": 10, "disagree": 0}, "mean_difference": 0.928, "mean_absolute_difference_as_percent_of_the_mean_size": 16.8, "mean_absolute_difference_in_changes_between_members_as_percent_of_their_mean_size": 3.1}, "dielectric-dependent hybrid against r²SCAN+rVV10": {"on_each_member's_sign": {"agree": 5, "disagree": 0}, "on_each_pair's_order": {"agree": 10, "disagree": 0}, "mean_difference": 2.34, "mean_absolute_difference_as_percent_of_the_mean_size": 42.3, "mean_absolute_difference_in_changes_between_members_as_percent_of_their_mean_size": 14.1}}}]}